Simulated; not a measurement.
{"material": "amorphous Pr₁O₀.₉₁N₀.₃₉ on Si", "family": "amorphous insulators on silicon, germanium and other cubic channels", "design": {"channel": "Si", "host": "Pr", "guest": null, "share": 0.4, "nitrogen": 0.3}, "what": "one periodic stack of amorphous Pr₁O₀.₉₁N₀.₃₉ and Si(001), with two interfaces", "formula": "Pr46N22O52Si88", "method": "A stack is periodic, with two abrupt interfaces on Si(001), and has no native oxide, interlayer, hydrogen or fixed charge. The insulator has just enough extra anions to take the electrons of the faces' cut bonds. The insulator was melted and quenched between the faces by the learned potential PET-MAD, with every mass set to 25 u, under restraints that keep the channel whole, its back bonds free of anions, the anions apart and the film unpolarised. Then r²SCAN relaxed it for up to about eight steps at one k-point, with the channel's inner planes held, and lined up the two sides by the potentials at their atoms. The insulator's edges are medians over 6 cells of the glass alone, which PET-MAD quenched and r²SCAN relaxed. They are from PBE0 with 1/ε∞ of exact exchange, in one snapshot of PET-MAD's zero-point and 300 K vibrations. The channel's edges are HSE06's at r²SCAN's lattice, with the valence edge raised as spin–orbit coupling raises r²SCAN's. The code is our DFT code, but for the channel's lattice and spin–orbit shift and the glass's ε∞, which are VASP's.", "check_against_measurements": {"summary": "This method failed its check, against internal photoemission from one group on 12 channels and photoemission from seven groups on silicon. Between channels, a change in the insulator's conduction edge over the channel's valence edge was 0.68 eV off (root mean square), where 0.5 was allowed and predicting no change gives 0.70. A change of insulator was 0.69 eV off for electrons, against 0.64, and 0.87 for holes, against 0.92. Without silica, both were about twice as far off as predicting no change. Against internal photoemission, the conduction edges of insulators other than silica lay 0.5 eV too low on silicon, on average, and 0.5 eV too high on germanium. Barriers for holes were 0.7 eV too high on average, and Al₂O₃'s and HfO₂'s on silicon 0.9 to 2.3 eV too high. Nine of the alloy channels weren't compared, SiGe among them. The channel's gap, which the barrier for electrons subtracts, is unchecked, as are the density, the permittivity and the bonds.", "properties": {}}, "known_limit": "Where our DFT code holds a lanthanide's 4f shell in the core, it uses pslibrary's PAW files with an added f projector. That projector was set by agreement with VASP, so a repeat in VASP isn't wholly independent.", "caveats": ["The potential feels no long-range field, and it sets where the ions near the interface end up, and so the interface's dipole. Melting eight pairs again in r²SCAN moved their mean barriers by up to 0.7 eV, and the standard errors leave that out.", "A stack has a gap if r²SCAN gives it over 0.3 eV at its one k-point. The others are averaged in, and the mean is unsound if they are the majority.", "The learned potential treated Pr as La. DFT has Pr with its 4f shell in the core, so the edges leave out any 4f levels.", "By our own rule, a cell is partly crystallised if its cations' strongest Bragg peak is over half a perfect crystal's. Glassy ones have 0.15 to 0.4 of it, and some lie between.", "The hybrid's gaps of these glasses can miss those of real films by about 2 eV either way. Silica's is 9.9 eV against a measured 8.9 (Afanas'ev and Stesmans, 2000)."], "this_stack": {"electron_barrier_ev": 1.417, "hole_barrier_ev": 0.365, "r2scan_gap_at_one_k_point_ev": 0.03}, "mean_of_all_stacks": {"electron_barrier_ev": 0.699, "hole_barrier_ev": 1.082, "percent_with_a_gap": 60.0}, "partly_crystallised": false, "strongest_bragg_peak_of_the_cations": 0.256, "mean_atom_of_the_channel_faces": {"bonds_to_insulator_anions": 1.75, "bonds_to_insulator_cations": 0.0, "bonds_along_the_face": 0.25, "share_with_under_four_bonds": 0.0}, "largest_force_left_ev_angstrom": 0.105, "quench_ps": 13.8, "structure_from_learned_potential": {"lattice_angstrom": [[10.88, 0.0, 0.0], [0.0, 10.88, 0.0], [0.0, 0.0, 34.697]], "sites_fractional": [["Si", 0.026, 0.0387, 0.3942], ["Si", 0.2397, 0.2419, 0.3867], ["Si", 0.9722, 0.4864, 0.398], ["Si", 0.2878, 0.7961, 0.395], ["Si", 0.453, 0.954, 0.3933], ["Si", 0.776, 0.259, 0.398], ["Si", 0.5299, 0.5202, 0.3947], ["Si", 0.7305, 0.7313, 0.3903], ["Si", 0.1193, 0.3851, 0.3535], ["Si", 0.3807, 0.1202, 0.3525], ["Si", 0.1274, 0.8795, 0.3557], ["Si", 0.3778, 0.6304, 0.356], ["Si", 0.6321, 0.3711, 0.356], ["Si", 0.8794, 0.1315, 0.3531], ["Si", 0.6178, 0.8757, 0.3542], ["Si", 0.8741, 0.6216, 0.3532], ["Si", 0.0019, 0.254, 0.3133], ["Si", 0.2487, 0.9998, 0.3136], ["Si", 0.0024, 0.7513, 0.3156], ["Si", 0.2521, 0.505, 0.3151], ["Si", 0.5046, 0.2513, 0.3148], ["Si", 0.7499, 0.0015, 0.3157], ["Si", 0.4999, 0.7496, 0.3137], ["Si", 0.7492, 0.4977, 0.314], ["Si", 0.125, 0.125, 0.2744], ["Si", 0.375, 0.375, 0.2744], ["Si", 0.125, 0.625, 0.2744], ["Si", 0.375, 0.875, 0.2744], ["Si", 0.625, 0.125, 0.2744], ["Si", 0.875, 0.375, 0.2744], ["Si", 0.625, 0.625, 0.2744], ["Si", 0.875, 0.875, 0.2744], ["Si", 0.0, 0.0, 0.2352], ["Si", 0.25, 0.25, 0.2352], ["Si", 0.0, 0.5, 0.2352], ["Si", 0.25, 0.75, 0.2352], ["Si", 0.5, 0.0, 0.2352], ["Si", 0.75, 0.25, 0.2352], ["Si", 0.5, 0.5, 0.2352], ["Si", 0.75, 0.75, 0.2352], ["Si", 0.125, 0.375, 0.196], ["Si", 0.375, 0.125, 0.196], ["Si", 0.125, 0.875, 0.196], ["Si", 0.375, 0.625, 0.196], ["Si", 0.625, 0.375, 0.196], ["Si", 0.875, 0.125, 0.196], ["Si", 0.625, 0.875, 0.196], ["Si", 0.875, 0.625, 0.196], ["Si", 0.0, 0.25, 0.1568], ["Si", 0.25, 0.0, 0.1568], ["Si", 0.0, 0.75, 0.1568], ["Si", 0.25, 0.5, 0.1568], ["Si", 0.5, 0.25, 0.1568], ["Si", 0.75, 0.0, 0.1568], ["Si", 0.5, 0.75, 0.1568], ["Si", 0.75, 0.5, 0.1568], ["Si", 0.125, 0.125, 0.1176], ["Si", 0.375, 0.375, 0.1176], ["Si", 0.125, 0.625, 0.1176], ["Si", 0.375, 0.875, 0.1176], ["Si", 0.625, 0.125, 0.1176], ["Si", 0.875, 0.375, 0.1176], ["Si", 0.625, 0.625, 0.1176], ["Si", 0.875, 0.875, 0.1176], ["Si", 0.0015, 0.9998, 0.078], ["Si", 0.2459, 0.2494, 0.0758], ["Si", 0.0046, 0.4985, 0.0752], ["Si", 0.2459, 0.7493, 0.0781], ["Si", 0.4969, 0.0047, 0.0764], ["Si", 0.7493, 0.2476, 0.0776], ["Si", 0.5051, 0.4983, 0.0792], ["Si", 0.751, 0.7452, 0.0768], ["Si", 0.1281, 0.3731, 0.0325], ["Si", 0.3669, 0.1254, 0.0336], ["Si", 0.1149, 0.8671, 0.0378], ["Si", 0.3767, 0.6206, 0.0417], ["Si", 0.6213, 0.3706, 0.0379], ["Si", 0.8769, 0.1236, 0.0386], ["Si", 0.6259, 0.8767, 0.0391], ["Si", 0.8738, 0.618, 0.0354], ["Si", 0.9756, 0.2571, 0.9936], ["Si", 0.257, 0.9671, 0.9967], ["Si", 0.9702, 0.7658, 0.9934], ["Si", 0.3061, 0.4693, 0.9988], ["Si", 0.4574, 0.2947, 0.9994], ["Si", 0.7699, 0.9808, 0.9993], ["Si", 0.4798, 0.7649, 0.0033], ["Si", 0.7703, 0.4637, 0.9972], ["N", 0.9856, 0.0156, 0.4398], ["Pr", 0.0228, 0.9737, 0.6506], ["O", 0.0882, 0.4104, 0.896], ["N", 0.9935, 0.5809, 0.5435], ["O", 0.0361, 0.1835, 0.9566], ["O", 0.5367, 0.7478, 0.5048], ["Pr", 0.3648, 0.7604, 0.6327], ["N", 0.0195, 0.3667, 0.7916], ["N", 0.5032, 0.6973, 0.7728], ["N", 0.8645, 0.8743, 0.9792], ["Pr", 0.6256, 0.5657, 0.7345], ["N", 0.7426, 0.885, 0.7908], ["Pr", 0.9014, 0.808, 0.7516], ["O", 0.3903, 0.9127, 0.8372], ["N", 0.2606, 0.9183, 0.6618], ["Pr", 0.2481, 0.7209, 0.9358], ["Pr", 0.2315, 0.018, 0.7277], ["O", 0.465, 0.6325, 0.6831], ["Pr", 0.2238, 0.2994, 0.9339], ["Pr", 0.9522, 0.4837, 0.7372], ["Pr", 0.5356, 0.5346, 0.5066], ["O", 0.8709, 0.5459, 0.8656], ["O", 0.0416, 0.4194, 0.6118], ["O", 0.4842, 0.9939, 0.4381], ["O", 0.4484, 0.1314, 0.7894], ["O", 0.8744, 0.3735, 0.4094], ["N", 0.0325, 0.2515, 0.5077], ["N", 0.7937, 0.0349, 0.6516], ["O", 0.7947, 0.564, 0.7818], ["Pr", 0.3237, 0.7956, 0.505], ["Pr", 0.3047, 0.6524, 0.7378], ["O", 0.7204, 0.4517, 0.6154], ["O", 0.6662, 0.0643, 0.5216], ["N", 0.0158, 0.0178, 0.8608], ["Pr", 0.7585, 0.9777, 0.5861], ["O", 0.2121, 0.7212, 0.871], ["Pr", 0.5119, 0.4533, 0.635], ["Pr", 0.008, 0.2226, 0.5792], ["Pr", 0.4076, 0.6763, 0.8336], ["O", 0.4796, 0.4539, 0.5627], ["O", 0.2049, 0.9723, 0.9526], ["O", 0.617, 0.361, 0.692], ["Pr", 0.9184, 0.4517, 0.4957], ["O", 0.3678, 0.8622, 0.9906], ["Pr", 0.7975, 0.0312, 0.8399], ["N", 0.2471, 0.7508, 0.4397], ["O", 0.6214, 0.056, 0.8834], ["O", 0.487, 0.2822, 0.953], ["Pr", 0.022, 0.8221, 0.5524], ["Pr", 0.1895, 0.1361, 0.4796], ["O", 0.7953, 0.2037, 0.5819], ["Pr", 0.7652, 0.2584, 0.6511], ["Pr", 0.0571, 0.2295, 0.8496], ["Pr", 0.9965, 0.8099, 0.4539], ["O", 0.9178, 0.3056, 0.7027], ["O", 0.7591, 0.19, 0.7856], ["Pr", 0.5749, 0.2235, 0.7443], ["Pr", 0.6396, 0.8612, 0.9197], ["O", 0.7906, 0.6936, 0.7054], ["N", 0.0406, 0.718, 0.9517], ["Pr", 0.9456, 0.1617, 0.7518], ["Pr", 0.2478, 0.5298, 0.4399], ["O", 0.6297, 0.6283, 0.4062], ["Pr", 0.4286, 0.0729, 0.6528], ["Pr", 0.24, 0.3429, 0.7687], ["Pr", 0.1626, 0.9006, 0.824], ["Pr", 0.0864, 0.5614, 0.8343], ["Pr", 0.5988, 0.2592, 0.5533], ["N", 0.5353, 0.8989, 0.6267], ["O", 0.7049, 0.4001, 0.5095], ["O", 0.5171, 0.7151, 0.9608], ["Pr", 0.7543, 0.7031, 0.8351], ["N", 0.3024, 0.5086, 0.9508], ["O", 0.2784, 0.85, 0.7644], ["O", 0.5838, 0.3969, 0.7783], ["N", 0.8687, 0.3585, 0.9763], ["Pr", 0.535, 0.5204, 0.9225], ["O", 0.2604, 0.2077, 0.8778], ["Pr", 0.8596, 0.1129, 0.4878], ["O", 0.1671, 0.9378, 0.5048], ["O", 0.4815, 0.467, 0.436], ["Pr", 0.1754, 0.3558, 0.664], ["O", 0.7058, 0.0473, 0.9619], ["O", 0.1429, 0.1257, 0.7858], ["O", 0.7895, 0.7925, 0.4284], ["O", 0.9796, 0.0136, 0.5805], ["O", 0.2893, 0.2924, 0.4282], ["O", 0.2991, 0.4903, 0.6253], ["O", 0.146, 0.1326, 0.4013], ["O", 0.1018, 0.1669, 0.6376], ["Pr", 0.6983, 0.2286, 0.9219], ["O", 0.809, 0.8571, 0.8847], ["Pr", 0.6753, 0.8739, 0.6768], ["Pr", 0.6634, 0.8883, 0.4798], ["N", 0.8699, 0.8807, 0.5047], ["O", 0.5348, 0.0073, 0.7113], ["O", 0.5375, 0.2325, 0.6187], ["O", 0.3127, 0.2207, 0.706], ["N", 0.7226, 0.1857, 0.4364], ["Pr", 0.7437, 0.3805, 0.8241], ["Pr", 0.2162, 0.5196, 0.5643], ["Pr", 0.9983, 0.9621, 0.9252], ["O", 0.6036, 0.3621, 0.8799], ["O", 0.0234, 0.7424, 0.8038], ["O", 0.4091, 0.2129, 0.5012], ["O", 0.3102, 0.5709, 0.501], ["N", 0.0263, 0.5498, 0.4386], ["N", 0.0135, 0.9757, 0.7217], ["Pr", 0.9349, 0.5289, 0.9263], ["O", 0.8856, 0.7902, 0.6057], ["N", 0.1608, 0.48, 0.7203], ["Pr", 0.8882, 0.5694, 0.6044], ["O", 0.246, 0.7289, 0.5679], ["Pr", 0.4339, 0.1146, 0.8532], ["Pr", 0.5194, 0.9101, 0.7748], ["Pr", 0.5072, 0.2213, 0.4471], ["N", 0.5772, 0.6807, 0.8784], ["N", 0.2704, 0.5375, 0.7989], ["O", 0.8386, 0.2349, 0.8697], ["O", 0.7195, 0.5267, 0.9567]]}, "structure_after_r2scan": {"lattice_angstrom": [[10.88, 0.0, 0.0], [0.0, 10.88, 0.0], [0.0, 0.0, 34.697]], "sites_fractional": [["Si", 0.0267, 0.0338, 0.3962], ["Si", 0.2389, 0.2367, 0.3913], ["Si", 0.9727, 0.4862, 0.3972], ["Si", 0.2865, 0.8011, 0.3982], ["Si", 0.4519, 0.9632, 0.3956], ["Si", 0.7821, 0.2549, 0.3983], ["Si", 0.5231, 0.5176, 0.3948], ["Si", 0.726, 0.7286, 0.3918], ["Si", 0.1223, 0.3819, 0.3556], ["Si", 0.3758, 0.1206, 0.3536], ["Si", 0.1293, 0.8794, 0.3544], ["Si", 0.3737, 0.6317, 0.3555], ["Si", 0.6303, 0.3678, 0.3555], ["Si", 0.882, 0.1272, 0.3516], ["Si", 0.616, 0.878, 0.3565], ["Si", 0.8728, 0.6232, 0.354], ["Si", 0.004, 0.2544, 0.3138], ["Si", 0.2495, 0.0008, 0.3134], ["Si", 0.0007, 0.7511, 0.3157], ["Si", 0.2505, 0.503, 0.3156], ["Si", 0.5017, 0.2485, 0.3152], ["Si", 0.7483, 0.999, 0.3159], ["Si", 0.5006, 0.7514, 0.3145], ["Si", 0.7489, 0.4979, 0.3145], ["Si", 0.125, 0.125, 0.2744], ["Si", 0.375, 0.375, 0.2744], ["Si", 0.125, 0.625, 0.2744], ["Si", 0.375, 0.875, 0.2744], ["Si", 0.625, 0.125, 0.2744], ["Si", 0.875, 0.375, 0.2744], ["Si", 0.625, 0.625, 0.2744], ["Si", 0.875, 0.875, 0.2744], ["Si", 0.0, 0.0, 0.2352], ["Si", 0.25, 0.25, 0.2352], ["Si", 0.0, 0.5, 0.2352], ["Si", 0.25, 0.75, 0.2352], ["Si", 0.5, 0.0, 0.2352], ["Si", 0.75, 0.25, 0.2352], ["Si", 0.5, 0.5, 0.2352], ["Si", 0.75, 0.75, 0.2352], ["Si", 0.125, 0.375, 0.196], ["Si", 0.375, 0.125, 0.196], ["Si", 0.125, 0.875, 0.196], ["Si", 0.375, 0.625, 0.196], ["Si", 0.625, 0.375, 0.196], ["Si", 0.875, 0.125, 0.196], ["Si", 0.625, 0.875, 0.196], ["Si", 0.875, 0.625, 0.196], ["Si", 0.0, 0.25, 0.1568], ["Si", 0.25, 0.0, 0.1568], ["Si", 0.0, 0.75, 0.1568], ["Si", 0.25, 0.5, 0.1568], ["Si", 0.5, 0.25, 0.1568], ["Si", 0.75, 0.0, 0.1568], ["Si", 0.5, 0.75, 0.1568], ["Si", 0.75, 0.5, 0.1568], ["Si", 0.125, 0.125, 0.1176], ["Si", 0.375, 0.375, 0.1176], ["Si", 0.125, 0.625, 0.1176], ["Si", 0.375, 0.875, 0.1176], ["Si", 0.625, 0.125, 0.1176], ["Si", 0.875, 0.375, 0.1176], ["Si", 0.625, 0.625, 0.1176], ["Si", 0.875, 0.875, 0.1176], ["Si", 0.0032, 0.9974, 0.0781], ["Si", 0.2464, 0.2489, 0.0759], ["Si", 0.0028, 0.4997, 0.0756], ["Si", 0.2485, 0.7478, 0.0787], ["Si", 0.4954, 0.0067, 0.0768], ["Si", 0.7508, 0.2468, 0.0779], ["Si", 0.5068, 0.4974, 0.0796], ["Si", 0.7499, 0.7476, 0.077], ["Si", 0.1313, 0.3782, 0.0337], ["Si", 0.3653, 0.1242, 0.0331], ["Si", 0.1165, 0.862, 0.0384], ["Si", 0.3836, 0.6249, 0.0425], ["Si", 0.6208, 0.3678, 0.0385], ["Si", 0.8827, 0.1265, 0.0395], ["Si", 0.628, 0.8842, 0.04], ["Si", 0.8695, 0.6171, 0.0357], ["Si", 0.9844, 0.2596, 0.995], ["Si", 0.2569, 0.9601, 0.9966], ["Si", 0.9697, 0.7631, 0.9941], ["Si", 0.3089, 0.4775, 0.9998], ["Si", 0.4533, 0.2975, 0.9999], ["Si", 0.7744, 0.9872, 0.0], ["Si", 0.4872, 0.7695, 0.004], ["Si", 0.7695, 0.4579, 0.9977], ["N", 0.9634, 0.9928, 0.4367], ["Pr", 0.9924, 0.0019, 0.6513], ["O", 0.0892, 0.4271, 0.8954], ["N", 0.9754, 0.5992, 0.5374], ["O", 0.0506, 0.1904, 0.9583], ["O", 0.5253, 0.7668, 0.5053], ["Pr", 0.3543, 0.7962, 0.6311], ["N", 0.0164, 0.3884, 0.7928], ["N", 0.4915, 0.7155, 0.7712], ["N", 0.8716, 0.8791, 0.9835], ["Pr", 0.6196, 0.5809, 0.7377], ["N", 0.7263, 0.9069, 0.795], ["Pr", 0.881, 0.8288, 0.7545], ["O", 0.3844, 0.9311, 0.8366], ["N", 0.2487, 0.9538, 0.6611], ["Pr", 0.2338, 0.7279, 0.9349], ["Pr", 0.2077, 0.0351, 0.7267], ["O", 0.4418, 0.6556, 0.6798], ["Pr", 0.2255, 0.3164, 0.933], ["Pr", 0.938, 0.5051, 0.7389], ["Pr", 0.5255, 0.55, 0.5064], ["O", 0.8692, 0.5642, 0.8655], ["O", 0.0317, 0.4576, 0.6099], ["O", 0.4865, 0.0117, 0.4392], ["O", 0.4549, 0.1543, 0.7886], ["O", 0.8745, 0.3729, 0.408], ["N", 0.0296, 0.2722, 0.5095], ["N", 0.7756, 0.0501, 0.6518], ["O", 0.7899, 0.5929, 0.7843], ["Pr", 0.3135, 0.8019, 0.5063], ["Pr", 0.2967, 0.6753, 0.7362], ["O", 0.7232, 0.4748, 0.6227], ["O", 0.6618, 0.0834, 0.5178], ["N", 0.0109, 0.031, 0.862], ["Pr", 0.7444, 0.9979, 0.5858], ["O", 0.2046, 0.7355, 0.8692], ["Pr", 0.5032, 0.4768, 0.6365], ["Pr", 0.9792, 0.2538, 0.5805], ["Pr", 0.3995, 0.6986, 0.8332], ["O", 0.5075, 0.4775, 0.5652], ["O", 0.1971, 0.9592, 0.9532], ["O", 0.5875, 0.3785, 0.6946], ["Pr", 0.9082, 0.4522, 0.4926], ["O", 0.3702, 0.8579, 0.9884], ["Pr", 0.7906, 0.0503, 0.8446], ["N", 0.2377, 0.7531, 0.4415], ["O", 0.6108, 0.0789, 0.8861], ["O", 0.4799, 0.2872, 0.9532], ["Pr", 0.0225, 0.8549, 0.5548], ["Pr", 0.21, 0.1619, 0.4885], ["O", 0.7737, 0.2239, 0.5827], ["Pr", 0.7475, 0.2802, 0.6533], ["Pr", 0.0577, 0.2427, 0.8505], ["Pr", 0.9754, 0.792, 0.4586], ["O", 0.8584, 0.3292, 0.7133], ["O", 0.7667, 0.2051, 0.7931], ["Pr", 0.5988, 0.2437, 0.7486], ["Pr", 0.6223, 0.8826, 0.9196], ["O", 0.7737, 0.7138, 0.7085], ["N", 0.0312, 0.71, 0.9519], ["Pr", 0.9403, 0.1854, 0.7553], ["Pr", 0.2403, 0.5316, 0.4428], ["O", 0.6254, 0.6223, 0.4045], ["Pr", 0.4254, 0.1047, 0.6578], ["Pr", 0.2282, 0.3625, 0.7658], ["Pr", 0.1549, 0.9155, 0.8237], ["Pr", 0.078, 0.5806, 0.8336], ["Pr", 0.578, 0.2725, 0.5555], ["N", 0.5282, 0.9229, 0.6257], ["O", 0.664, 0.3846, 0.4984], ["O", 0.5444, 0.7223, 0.9638], ["Pr", 0.7465, 0.7246, 0.8388], ["N", 0.3087, 0.5217, 0.9522], ["O", 0.2704, 0.8726, 0.7633], ["O", 0.5949, 0.4171, 0.7821], ["N", 0.8732, 0.3562, 0.9784], ["Pr", 0.5313, 0.5371, 0.9227], ["O", 0.2596, 0.2247, 0.8767], ["Pr", 0.8717, 0.1087, 0.4892], ["O", 0.1732, 0.9625, 0.5093], ["O", 0.4726, 0.4695, 0.4363], ["Pr", 0.1608, 0.3767, 0.6623], ["O", 0.7181, 0.0545, 0.9617], ["O", 0.1375, 0.1461, 0.7878], ["O", 0.7753, 0.779, 0.4328], ["O", 0.9657, 0.0425, 0.5793], ["O", 0.2961, 0.2872, 0.4317], ["O", 0.2927, 0.4731, 0.6201], ["O", 0.1388, 0.1325, 0.4065], ["O", 0.0299, 0.2089, 0.6441], ["Pr", 0.6944, 0.2478, 0.9247], ["O", 0.8002, 0.8755, 0.8888], ["Pr", 0.6599, 0.8909, 0.6778], ["Pr", 0.6552, 0.905, 0.4793], ["N", 0.8626, 0.891, 0.5081], ["O", 0.5342, 0.0325, 0.7126], ["O", 0.5302, 0.2563, 0.622], ["O", 0.2803, 0.2333, 0.7028], ["N", 0.7345, 0.1775, 0.436], ["Pr", 0.7502, 0.4018, 0.8286], ["Pr", 0.1901, 0.539, 0.5644], ["Pr", 0.9892, 0.9753, 0.9265], ["O", 0.6049, 0.3825, 0.881], ["O", 0.0176, 0.7601, 0.8023], ["O", 0.4061, 0.2287, 0.5093], ["O", 0.3039, 0.573, 0.5035], ["N", 0.0196, 0.5498, 0.4389], ["N", 0.9917, 0.9949, 0.7233], ["Pr", 0.9292, 0.5277, 0.9264], ["O", 0.889, 0.8164, 0.6082], ["N", 0.1458, 0.5006, 0.7182], ["Pr", 0.8757, 0.5986, 0.6014], ["O", 0.2315, 0.747, 0.569], ["Pr", 0.4313, 0.1343, 0.8521], ["Pr", 0.5049, 0.933, 0.7747], ["Pr", 0.535, 0.2442, 0.4567], ["N", 0.5655, 0.7018, 0.8786], ["N", 0.268, 0.5566, 0.7963], ["O", 0.8423, 0.2539, 0.8756], ["O", 0.7141, 0.506, 0.9559]]}, "definitions": "The barrier for holes is the channel's valence edge less the insulator's, and that for electrons is the insulator's conduction edge less the channel's. By our own rule, the glass's valence edge passes over one filled level for every 20 anions, which in oxides usually puts it 0.2 to 0.7 eV under the highest, and with nitrogen can put it further. Its conduction edge passes over up to as many empty levels that are spread over fewer than ten atoms.", "run_times": ["r²SCAN and HSE06 on the channel's crystal in our DFT code (8 atoms): 26 s on 16 vCPUs (Intel Xeon).", "melt, quench and vibrations of the glass with PET-MAD, 6 runs (92 atoms): 752 to 1,828 s each on 4 vCPUs (AMD EPYC, Intel Xeon).", "r²SCAN relaxation of the glass in our DFT code, 6 runs (92 atoms): 438 to 1,367 s each on 16 vCPUs (AMD EPYC, Intel Xeon).", "levels of the glass in our DFT code, once with HSE06 and twice with dielectric-dependent PBE0, 6 runs (92 atoms): 256 to 872 s each on 16 vCPUs (AMD EPYC, Intel Xeon).", "melt and quench of the insulator on the channel with PET-MAD, 10 runs (208 atoms): 530 to 1,343 s each on 16 vCPUs (AMD EPYC, Intel Xeon).", "r²SCAN relaxation of the stack in our DFT code, 10 runs (208 atoms): 172 to 524 s each on 16 vCPUs (AMD EPYC, Intel Xeon)."]}